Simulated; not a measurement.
{"formula": "C14H6N4O7", "space_group": "P2_1", "property": "electric field gradients and quadrupole couplings", "method": {"name": "r²SCAN+rVV10", "program": "dft", "known_error": "In our tests on 74 crystals, 83 quadrupole couplings of various elements lay typically 10% from the measured ones, and within 25% four times in five, though small ones can be far off."}, "notes": ["The gradients are for atoms at rest. Vzz is the tensor's principal value of largest size. A coupling is the size of eQVzz/h, for the isotope's tabulated quadrupole moment Q (Stone, IAEA, INDC(NDS)-0833, 2021). A site's number counts its element's sites in the structure's order.", "Our tests had no ²H, and no ¹⁴N in a molecule. Where water or a CH₃, NH₃ or NH₄ group turns, a measured coupling is an average, and can be far smaller."], "caution": "Some of these results are doubtful; see the notes after them.", "values": {"sites": {"C1": {"Vzz_1e21_V_per_m2": 2.04, "asymmetry": 0.68}, "C2": {"Vzz_1e21_V_per_m2": 3.67, "asymmetry": 0.17}, "C3": {"Vzz_1e21_V_per_m2": 4.79, "asymmetry": 0.33}, "C4": {"Vzz_1e21_V_per_m2": 3.25, "asymmetry": 0.01}, "C5": {"Vzz_1e21_V_per_m2": 4.51, "asymmetry": 0.25}, "C6": {"Vzz_1e21_V_per_m2": 3.73, "asymmetry": 0.19}, "C7": {"Vzz_1e21_V_per_m2": 4.1, "asymmetry": 0.05}, "C8": {"Vzz_1e21_V_per_m2": 2.99, "asymmetry": 0.22}, "C9": {"Vzz_1e21_V_per_m2": 3.12, "asymmetry": 0.03}, "C10": {"Vzz_1e21_V_per_m2": 1.6, "asymmetry": 0.72}, "C11": {"Vzz_1e21_V_per_m2": -2.48, "asymmetry": 0.71}, "C12": {"Vzz_1e21_V_per_m2": 1.78, "asymmetry": 0.59}, "C13": {"Vzz_1e21_V_per_m2": 3.49, "asymmetry": 0.4}, "C14": {"Vzz_1e21_V_per_m2": -2.3, "asymmetry": 0.84}, "H1": {"Vzz_1e21_V_per_m2": 2.86, "asymmetry": 0.05, "isotope": "2H", "quadrupole_coupling_size_MHz": 0.198, "highest_NQR_line_MHz": 0.151}, "H2": {"Vzz_1e21_V_per_m2": 2.81, "asymmetry": 0.04, "isotope": "2H", "quadrupole_coupling_size_MHz": 0.194, "highest_NQR_line_MHz": 0.148}, "H3": {"Vzz_1e21_V_per_m2": 2.8, "asymmetry": 0.07, "isotope": "2H", "quadrupole_coupling_size_MHz": 0.193, "highest_NQR_line_MHz": 0.148}, "H4": {"Vzz_1e21_V_per_m2": 2.83, "asymmetry": 0.04, "isotope": "2H", "quadrupole_coupling_size_MHz": 0.195, "highest_NQR_line_MHz": 0.148}, "H5": {"Vzz_1e21_V_per_m2": 2.81, "asymmetry": 0.05, "isotope": "2H", "quadrupole_coupling_size_MHz": 0.194, "highest_NQR_line_MHz": 0.148}, "H6": {"Vzz_1e21_V_per_m2": 2.85, "asymmetry": 0.03, "isotope": "2H", "quadrupole_coupling_size_MHz": 0.197, "highest_NQR_line_MHz": 0.149}, "O1": {"Vzz_1e21_V_per_m2": -17.6, "asymmetry": 0.4, "isotope": "17O", "quadrupole_coupling_size_MHz": 10.9, "highest_NQR_line_MHz": 3.18}, "O2": {"Vzz_1e21_V_per_m2": -20.5, "asymmetry": 0.77, "isotope": "17O", "quadrupole_coupling_size_MHz": 12.7, "highest_NQR_line_MHz": 3.49}, "O3": {"Vzz_1e21_V_per_m2": -17.0, "asymmetry": 0.3, "isotope": "17O", "quadrupole_coupling_size_MHz": 10.5, "highest_NQR_line_MHz": 3.11}, "O4": {"Vzz_1e21_V_per_m2": -22.5, "asymmetry": 0.58, "isotope": "17O", "quadrupole_coupling_size_MHz": 13.9, "highest_NQR_line_MHz": 3.95}, "O5": {"Vzz_1e21_V_per_m2": 18.7, "asymmetry": 0.09, "isotope": "17O", "quadrupole_coupling_size_MHz": 11.6, "highest_NQR_line_MHz": 3.47}, "O6": {"Vzz_1e21_V_per_m2": -23.2, "asymmetry": 0.54, "isotope": "17O", "quadrupole_coupling_size_MHz": 14.3, "highest_NQR_line_MHz": 4.09}, "O7": {"Vzz_1e21_V_per_m2": -21.6, "asymmetry": 0.74, "isotope": "17O", "quadrupole_coupling_size_MHz": 13.4, "highest_NQR_line_MHz": 3.7}, "N1": {"Vzz_1e21_V_per_m2": -1.91, "asymmetry": 0.25, "Vzz_axis": "at 61° to its shortest bond (to O)", "isotope": "14N", "quadrupole_coupling_size_MHz": 0.943, "highest_NQR_line_MHz": 0.767}, "N2": {"Vzz_1e21_V_per_m2": -10.6, "asymmetry": 0.74, "Vzz_axis": "at 28° to its shortest bond (to C)", "isotope": "14N", "quadrupole_coupling_size_MHz": 5.26, "highest_NQR_line_MHz": 4.91}, "N3": {"Vzz_1e21_V_per_m2": -1.67, "asymmetry": 0.25, "Vzz_axis": "at 59° to its shortest bond (to O)", "isotope": "14N", "quadrupole_coupling_size_MHz": 0.825, "highest_NQR_line_MHz": 0.67}, "N4": {"Vzz_1e21_V_per_m2": -10.6, "asymmetry": 0.89, "Vzz_axis": "at 27° to its shortest bond (to C)", "isotope": "14N", "quadrupole_coupling_size_MHz": 5.22, "highest_NQR_line_MHz": 5.08}}}, "structure": {"cell": {"a": 8.636, "b": 7.371, "c": 10.409, "beta": 99.28}, "sites": [["C", "2a", 0.0047, 0, 0.2635], ["C", "2a", 0.0109, 0.3487, 0.6575], ["C", "2a", 0.0794, 0.6625, 0.9575], ["C", "2a", 0.0956, 0.8228, 0.4555], ["C", "2a", 0.1119, 0.5306, 0.8522], ["C", "2a", 0.1261, 0.1255, 0.3002], ["C", "2a", 0.2147, 0.9496, 0.4925], ["C", "2a", 0.2224, 0.7512, 0.0355], ["C", "2a", 0.2291, 0.1012, 0.4157], ["C", "2a", 0.285, 0.6876, 0.1614], ["C", "2a", 0.2904, 0.9067, -0.0009], ["C", "2a", 0.4037, 0.7829, 0.2472], ["C", "2a", 0.4027, 1.0098, 0.082], ["C", "2a", 0.4565, 0.9518, 0.2052], ["H", "2a", 0.0868, 0.7044, 0.5156], ["H", "2a", 0.1059, 0.2537, 0.6866], ["H", "2a", 0.1369, 0.2435, 0.2407], ["H", "2a", 0.2965, 0.929, 0.5817], ["H", "2a", 0.3204, 0.2001, 0.447], ["H", "2a", 0.4426, 0.1372, 0.0476], ["O", "2a", 0.0444, 0.1772, 0.0036], ["O", "2a", 0.1229, 0.9054, 0.8039], ["O", "2a", 0.2382, 0.4532, 0.8788], ["O", "2a", 0.3218, 0.0884, 0.8256], ["O", "2a", 0.3478, 0.5366, 0.3342], ["O", "2a", 0.365, 0.4951, 0.61], ["O", "2a", 0.4147, 0.7208, 0.7446], ["N", "2a", 0.2415, 0.9732, 0.8666], ["N", "2a", 0.2526, 0.5352, 0.218], ["N", "2a", 0.4326, 0.5641, 0.71], ["N", "2a", 0.4411, 0.6872, 0.3546]], "relaxed_in": "r²SCAN+rVV10", "starting_structure": "a measured one from the Crystallography Open Database"}, "ground_state": {"method": "r²SCAN+rVV10", "program": "dft", "energy_above_hull_meV_per_atom": 572, "magnetic_order": "none"}, "notes_on_the_results": {"notes": ["By Löwdin's projections, N1's p orbital along the axis of Vzz holds 1.12 electrons, and the two across it 1.06 each on average; N2's p orbital along the axis of Vzz holds 1.50 electrons, and the two across it 1.02 each on average; N4's p orbital along the axis of Vzz holds 1.49 electrons, and the two across it 1.02 each on average. These counts move charge from anions to cations, so they compare only between sites with like neighbours, and to about 0.03 electron. In our tests such counts followed large changes of a gradient, but not always those of about 10%.", "Where the asymmetry is near 1, Vzz's sign and axis say little.", "The remaining notes are on the crystal's structure and ground state.", "Its volume ends 6% smaller than in the measured structure from which it began. The calculation leaves out thermal and zero-point expansion.", "In our tests on crystals of molecules, so narrow a gap in r²SCAN+rVV10 was typically 25 to 40% narrower than HSE06's, which may itself be too narrow."]}, "run_times": {"this_property": ["r²SCAN+rVV10 single point with electric field gradients (62 atoms, 60 k-points): 60 s on 16 vCPUs (Intel Xeon).", "r²SCAN+rVV10 single point (62 atoms, 60 k-points): 1.8 min on 16 vCPUs (Intel Xeon).", "Together these used 45 vCPU-minutes."]}}